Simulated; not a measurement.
{"formula": "MgCoSn", "space_group": "Pnma", "property": "magnetic moments under pressure", "method": {"name": "r²SCAN, from cells of slightly less and more volume with the shape and atoms relaxed, at 0 K", "program": "dft", "known_error": "In our tests of r²SCAN on three strongly magnetic metals, the net moment's fall with pressure was within 12% of the measured one in two of them, but three times too small in YFe₂, and in 29 crystals whose d ln m/d ln V was 1 or more, another meta-GGA found no magnetic order in half, and typically differed by a factor of two in the rest."}, "notes": ["The values leave out spin–orbit coupling.", "The remaining notes are on the crystal's structure and ground state.", "r²SCAN puts the magnetic metals Cr, Fe and Co too low in energy beside many of their compounds, so one that has been made can seem unstable, most of all where that element is among its competing phases. r²SCAN puts grey tin, the reference for Sn, about 0.1 eV per atom too far below white tin, the metal (against the real difference in Mehl et al., arXiv:2010.07168). So a metal's formation energy can be about 0.1 eV too high for each Sn atom, as our fit to measured intermetallics also finds, with a wide scatter. That changes its energy above the hull only where elemental Sn is a competing phase.", "r²SCAN can give a metal moments that are too large, or that the real one lacks, and can choose the wrong order."], "caution": "The crystal's structure or ground state is in some doubt; see the notes after the results.", "structure": {"cell": {"a": 8.445, "b": 4.308, "c": 6.147}, "sites": [["Mg", "4c", 0.1127, 0.25, 0.2108], ["Co", "4c", 0.3922, 0.25, 0.9811], ["Sn", "4c", 0.1565, 0.25, 0.7131]], "relaxed_in": "r²SCAN", "starting_structure": "a calculated one from the Open Quantum Materials Database"}, "values": {"log_moment_slope_with_log_volume": 2.84, "hydrostatic_bulk_modulus_GPa": 69.2}, "ground_state": {"method": "r²SCAN", "program": "dft", "energy_above_hull_meV_per_atom": 87, "magnetic_order": "antiferromagnetic"}, "notes_on_the_results": {"notes": ["With 2% less and more volume (steps of 0.02 in ln V), and the shape and atoms relaxed, in the same magnetic order, the pressure changes by +1.46 and −1.31 GPa, which is a bulk modulus of 69.2 GPa. Each 1% of volume changes a by 0.15%, b by 0.40% and c by 0.45%.", "The integral of the spin density's size, which is 0.46 μB per atom, changes by −5.91% when squeezed and by +5.43% when stretched, so d ln m/d ln V is 2.84.", "The remaining notes are on the crystal's structure and ground state.", "In its magnetic order, a distortion shifts atoms by up to 0.06 Å, which is averaged out in the structure that is given."]}, "run_times": {"this_property": ["r²SCAN relaxation in a fixed cell, 7 runs (24 atoms, 192 k-points, spin-polarised): from 42 s (1 step) to 4.3 min (5 steps) on 16 vCPUs, summing to 19 min."]}}